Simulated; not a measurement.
{"formula": "CaMg2Bi2", "space_group": "P-3m1", "property": "the band gap in LAK, TASK, mTASK or HLE17, semilocal stand-ins for a hybrid", "method": {"name": "a meta-GGA made for gaps, starting from the crystal as relaxed in r²SCAN+rVV10", "program": "VASP 6.6.1", "settings": {"functional": "TASK"}, "run_in": "TASK", "in_general": "Each meta-GGA is self-consistent on the ground state's structure and magnetic order, without spin–orbit coupling. In our tests against measured gaps, mean errors for s–p semiconductors and wide-gap insulators were: TASK +0.1 and −0.5 eV, mTASK +0.4 and +0.5, LAK −0.2 and −2.4, HLE17 −0.3 and −1.7, and r²SCAN −0.6 and −2.5. All were low for oxides with empty d shells, and TASK averaged −0.7 in oxides and fluorides. VASP gives the levels, and our own scripts find the band edges. Any check in GPAW calls Libxc through a wrapper of our own for LAK and HLE17, and makes some of its PAW files afresh.", "caveats": ["With Tl, Pb or Bi, TASK's gaps lay 0.9 eV over the measured ones on average in our 15 tests, partly for want of spin–orbit coupling."]}, "notes": ["With Tl, Pb or Bi, TASK's gaps lay 0.9 eV over the measured ones on average in our 15 tests, partly for want of spin–orbit coupling."], "structure": {"cell": {"a": 4.735, "c": 7.652}, "sites": [["Ca", "1a", 0, 0, 0], ["Mg", "2d", "1/3", "2/3", 0.3715], ["Bi", "2d", "1/3", "2/3", 0.7591]], "relaxed_in": "r²SCAN+rVV10", "starting_structure": "a measured one from the Crystallography Open Database"}, "values": {"band_gap_in_TASK_in_eV": 1.91, "excess_of_the_least_direct_gap_over_the_band_gap_in_TASK_in_eV": 0.3}, "notes_on_the_results": {"notes": ["Band gap in TASK, by VASP, on the structure that r²SCAN+rVV10 gave: 1.91 eV, indirect, from Γ to M. The least direct gap is 2.22 eV, at Γ.", "Band gap in r²SCAN+rVV10 itself, by our DFT code in the ground state: 1.05 eV, indirect, from Γ to M."]}, "run_times": {"this_calculation": ["VASP, TASK ground state and band-edge search (5 atoms, 75 k-points): 91 s on 16 vCPUs (AMD EPYC)."]}}